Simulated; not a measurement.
{"formula": "Li2CaSnBr6", "space_group": "R3", "property": "effective masses", "method": {"name": "r²SCAN+rVV10 without spin–orbit coupling or phonons, as the bare bands' conductivity masses, averaged over each edge's carriers at 300 K", "program": "The DFT code and BoltzTraP2 26.3.1", "known_error": "We have no test on bands as narrow as its holes', whose masses depend strongly on the functional, and whose real carriers often hop as small polarons, while in our tests the electrons' masses of 12 semiconductors were 8% off HSE06's."}, "notes": ["A carrier's mass is the harmonic mean over directions.", "The distance to the next band is the least at one k-point, among the states within 0.1 eV of the edge.", "Spin–orbit coupling on its heavy atoms can change the masses markedly.", "Coordinates of k are in the reciprocal axes of the conventional cell.", "The remaining notes are on the crystal's structure and ground state.", "The gap of a halide in r²SCAN+rVV10 is typically 25 to 35% too narrow, by our tests.", "With spin–orbit coupling a gap in r²SCAN+rVV10 is usually too narrow, so it needn't be nearer the real one than the gap without."], "values": {"electron_mass_mₑ": 1.2, "electron_masses_by_direction_mₑ": {"in the ab plane": 1.0, "along c": 1.8}, "electron_density_of_states_mass_mₑ": 1.2, "effective_density_of_conduction_states_at_300_K_per_cm3": 3.1e+19, "conduction_bottom_at": "zone-boundary point k = (0, 0, 1.5)", "distance_to_the_next_conduction_band_eV": 0.44, "hole_mass_mₑ": 3.6, "hole_masses_by_direction_mₑ": {"in the ab plane": 2.6, "along c": 14}, "hole_density_of_states_mass_mₑ": 11, "effective_density_of_valence_states_at_300_K_per_cm3": 9e+20, "valence_top_at": "near k = (0.27, −0.1, 0.14)", "distance_to_the_next_valence_band_eV": 0.95}, "structure": {"cell": {"a": 7.104, "c": 19.08}, "sites": [["Li", "3a", 0, 0, 0], ["Li", "3a", 0, 0, 0.4976], ["Ca", "3a", 0, 0, 0.1935], ["Sn", "3a", 0, 0, 0.6947], ["Br", "9b", 0.0063, 0.3695, 0.259], ["Br", "9b", 0.007, 0.6208, 0.7593]], "relaxed_in": "r²SCAN+rVV10", "starting_structure": "a calculated one from the Alexandria database"}, "ground_state": {"method": "r²SCAN+rVV10", "program": "dft", "energy_above_hull_meV_per_atom": 28, "magnetic_order": "none"}, "run_times": {"this_property": ["r²SCAN+rVV10 single point with band energies, 2 runs (10 atoms, 50 k-points): 10 s (bands at 1 k-point) and 22 s (bands at 40 k-points) on 4 vCPUs (Intel Xeon).", "r²SCAN+rVV10 single point with band energies, 4 runs (10 atoms, 50 k-points): from 16 s (bands at 261 k-points) to 31 s (bands at 320 k-points) on 16 vCPUs (Intel Xeon), summing to 84 s.", "BoltzTraP2, band interpolation and Boltzmann transport (10 atoms, 3 bands, 542 irreducible k-points): 6 s on 4 vCPUs (AMD EPYC).", "Together these used 25 vCPU-minutes."]}}